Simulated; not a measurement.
{"formula": "Ga2P3O9F3", "space_group": "P6_3/m", "property": "band gap", "method": {"name": "HSE06, without phonons or spin–orbit coupling, but for the values that name the coupling", "program": "dft"}, "structure": {"cell": {"a": 8.246, "c": 7.247}, "sites": [["Ga", "4f", "1/3", "2/3", 0.0495], ["P", "6h", 0.3742, 0.0435, 0.25], ["O", "6h", 0.1381, 0.5226, 0.25], ["O", "12i", 0.1533, 0.7039, 0.5744], ["F", "6h", 0.0253, 0.1893, 0.25]], "relaxed_in": "r²SCAN", "starting_structure": "a guess, made by putting other elements into another crystal's structure, and relaxing or resizing it with learned potentials"}, "values": {"band_gap_eV": 7.16, "gap_type": "indirect", "valence_top_at": "K", "conduction_bottom_at": "Γ", "least_direct_gap_eV": 7.22, "least_direct_gap_at": "Γ", "band_gap_with_spin_orbit_eV": 7.16}, "ground_state": {"method": "r²SCAN", "program": "dft", "energy_above_hull_meV_per_atom": 0, "band_gap_eV": 5.93, "magnetic_order": "none"}, "notes_on_the_results": {"notes": ["Spin–orbit coupling doesn't change the gap in r²SCAN on this structure, and so is taken not to change HSE06's."], "on_the_method": {"known_error": "In our tests on 19 crystals other than halides to which it gave over 6 eV, HSE06 missed the measured gap, mostly an edge of absorption, by 0.65 eV on average, and was usually too narrow."}}, "run_times": {"this_property": ["HSE06 single point with band energies (34 atoms, 3×3×3 k-mesh, bands at 4 k-points): 57 s on 16 vCPUs (AMD EPYC).", "r²SCAN+SOC single point with band energies (34 atoms, 36 k-points, with a search for the band edges over many further k-points): 22 s on 16 vCPUs (AMD EPYC).", "Together these used 21 vCPU-minutes.", "Of these, the runs added for a study of the band edges with spin–orbit coupling (methods run: r²SCAN+SOC) used 5.9 vCPU-minutes.", "A calculation may also rest on runs that weren't added for it."]}}